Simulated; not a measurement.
{"formula": "Ag2In2GeSe6", "space_group": "Cc", "property": "relaxed structure and ground state", "method": {"name": "AM05", "program": "VASP 6.6.1", "in_general": "The crystal is relaxed with density functional theory in VASP, a plane-wave PAW code, using AM05, a GGA functional, with spin. DFT starts from a learned potential's guess (PET-MAD or PET-OMat) where that lies near the starting structure, and from the starting structure too where the guess goes far. A few collinear magnetic orders are tried wherever a moment survives, and the relaxation keeps the starting symmetry unless such an order lowers it. All this is at 0 K, for perfectly ordered crystals, without zero-point energy, spin–orbit coupling, a Hubbard U or long-range dispersion forces. VASP gives the energies, forces and stresses, and our own optimiser moves the atoms and the cell, with the stress corrected for the finite cutoff."}, "values": {"volume_Å3_per_atom": 26.31, "density_g_per_cm3": 5.69, "formation_energy_eV_per_atom": -0.339, "band_gap_eV": 0.38, "least_direct_gap_eV": 0.38, "magnetic_order": "none"}, "structure": {"cell": {"a": 12.796, "b": 7.557, "c": 12.707, "beta": 109.58}, "sites": [["Ag", "4a", 0, 0.0972, 0], ["Ag", "4a", 0.2043, 0.2872, 0.6669], ["In", "4a", 0.0204, 0.4023, 0.31], ["In", "4a", 0.344, 0.0655, 0.0084], ["Ge", "4a", 0.2735, 0.2319, 0.2494], ["Se", "4a", 0.0154, 0.2528, 0.4955], ["Se", "4a", 0.1976, 0.0152, 0.8072], ["Se", "4a", 0.1967, 0.2607, 0.0553], ["Se", "4a", 0.2262, 0.4846, 0.3324], ["Se", "4a", 0.3918, 0.2335, 0.6197], ["Se", "4a", 0.4669, 0.2419, 0.2988]], "relaxed_in": "AM05", "starting_structure": "a measured one from the Crystallography Open Database", "before_relaxation": {"space_group": "Cc", "cell": {"a": 12.692, "b": 7.492, "c": 12.644, "beta": 109.5}, "sites": [["Ag", "4a", 0, 0.089, 0], ["Ag", "4a", 0.2027, 0.2947, 0.6597], ["In", "4a", 0.0205, 0.408, 0.3071], ["In", "4a", 0.3399, 0.0632, 0.0055], ["Ge", "4a", 0.2725, 0.2355, 0.2483], ["Se", "4a", 0.0091, 0.2639, 0.4894], ["Se", "4a", 0.1941, 0.0089, 0.8058], ["Se", "4a", 0.1966, 0.2661, 0.0553], ["Se", "4a", 0.2254, 0.4864, 0.3328], ["Se", "4a", 0.3925, 0.23, 0.62], ["Se", "4a", 0.4647, 0.2465, 0.294]]}}, "measured": ["Measured at an unlisted temperature: a = 12.692 Å, b = 7.492 Å, c = 12.644 Å and β = 109.50° (Krykhovets et al., Journal of Alloys and Compounds, 1999; COD 1509808). The relaxed volume is 2.1% larger. In the measured cell, the relaxed fractional coordinates put every atom within 0.11 Å of its measured place."], "notes_on_the_results": {"notes": ["Relaxed Ag₂In₂GeSe₆: space group Cc, 22 atoms in the primitive cell, 26.31 Å³ per atom, 5.69 g/cm³", "Neighbours: Ag1 has 5 Se (4 at 2.65 to 2.73 and 1 at 3.49 Å) [distorted AgSe₅ trigonal bipyramid; 1 more Se at 3.97 Å]. Ag2 has 4 Se at 2.66 to 2.74 Å [AgSe₄, with angles of 89 to 122°]. In1 and In2 have 4 Se at 2.61 to 2.65 Å [InSe₄, with angles of 88 to 119°]. Ge has 4 Se (1 at 2.33, 2 at 2.34 and 1 at 2.36 Å) [GeSe₄ tetrahedron, angles 105 to 117°]. Se1 and Se5 have 2 In at 2.63 to 2.64 Å and 2 Ag at 2.65 to 2.70 Å. Se2, Se3 and Se6 have 1 Ge at 2.33 to 2.34 Å, 1 In at 2.61 to 2.65 Å and 1 Ag at 2.68 to 2.74 Å. Se4 has 1 Ge at 2.36 Å, 1 In at 2.63 Å and 2 Ag at 2.66 and 3.49 Å. The shortest In–Ge distance is 3.69 Å, Ag–Ge 3.74 Å and In–In 3.91 Å.", "Formation energy: −0.339 eV per atom, from fcc Ag (space group Fm-3m), tetragonal In (space group I4/mmm), Ge (space group Fd-3m) and trigonal Se (space group P3_121).", "Magnetism: no moments survive from a start with parallel spins.", "Band gap (AM05): 0.38 eV, direct, at Γ."]}, "run_times": {"this_calculation": ["The learned potential PET-MAD, first guess at the structure, which DFT may not use (22 atoms): 12 s on 4 vCPUs (Intel Xeon).", "VASP, AM05 single point, 2 runs (22 atoms): 2.4 min (15 k-points, spin-polarised, light settings) and 2.8 min (32 k-points) on 32 vCPUs.", "The learned potential PET-OMat, finite-difference Hessian to precondition DFT's relaxation (22 atoms): 12 s on 4 vCPUs (Intel Xeon).", "VASP, AM05 relaxation (22 atoms, 18 k-points, 5 steps): 12 min on 32 vCPUs (AMD EPYC).", "VASP, AM05 single point with band energies (22 atoms, 32 k-points, bands at 91 k-points): 17 min on 32 vCPUs (AMD EPYC).", "Together these used 18 vCPU-hours."]}}